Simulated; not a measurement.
{"formula": "CaSe", "space_group": "Fm-3m", "property": "relaxed structure and ground state", "method": {"name": "revPBE+D3", "program": "dft", "in_general": "The crystal is relaxed with density functional theory in a plane-wave PAW code, using revPBE+D3, with spin. That is revPBE, a GGA functional, with the D3(BJ) correction for dispersion forces. DFT starts from a learned potential's guess (PET-MAD or PET-OMat) where that lies near the starting structure, and from the starting structure too where the guess goes far. A few collinear magnetic orders are tried wherever a moment survives, and the relaxation keeps the starting symmetry unless such an order lowers it. All this is at 0 K, for perfectly ordered crystals, without zero-point energy, spin–orbit coupling or a Hubbard U."}, "values": {"volume_Å3_per_atom": 25.0, "density_g_per_cm3": 3.95, "formation_energy_eV_per_atom": -2.133, "band_gap_eV": 2.03, "least_direct_gap_eV": 2.99, "magnetic_order": "none"}, "structure": {"cell": {"a": 5.848}, "sites": [["Ca", "4a", 0, 0, 0], ["Se", "4b", 0.5, 0.5, 0.5]], "relaxed_in": "revPBE+D3", "starting_structure": "a measured one from the Crystallography Open Database", "before_relaxation": {"space_group": "Fm-3m", "cell": {"a": 5.91}, "sites": [["Ca", "4a", 0, 0, 0], ["Se", "4b", 0.5, 0.5, 0.5]]}}, "measured": ["Measured at an unlisted temperature: a = 5.910 Å (Wyckoff, Crystal Structures, volume 1, 1963; COD 9008607). That cell is probably in the old kX units, and so may be 0.2% too short. The relaxed volume is 3.1% smaller."], "notes_on_the_results": {"notes": ["Relaxed CaSe: space group Fm-3m, 2 atoms in the primitive cell, 25.00 Å³ per atom, 3.95 g/cm³", "Neighbours: Ca has 6 Se at 2.92 Å [CaSe₆ octahedron]. Se has 6 Ca at 2.92 Å.", "Formation energy: −2.133 eV per atom, from fcc Ca (space group Fm-3m) and trigonal Se (space group P3_121).", "Magnetism: no moments survive from a start with parallel spins.", "Band gap (revPBE+D3): 2.03 eV, indirect, from Γ to X. The least direct gap is 2.99 eV, at X."]}, "run_times": {"this_calculation": ["The learned potential PET-MAD, first guess at the structure, which DFT may not use (2 atoms): 12 s on 4 vCPUs (Intel Xeon).", "revPBE+D3 single point, 2 runs (2 atoms): 1 s (9×9×9 k-mesh) and 2 s (6×6×6 k-mesh, spin-polarised) on 4 vCPUs (Intel Xeon).", "revPBE+D3 relaxation (2 atoms, 6×6×6 k-mesh, 5 steps): 2 s on 4 vCPUs (Intel Xeon).", "revPBE+D3 single point with band energies, 2 runs (2 atoms, 6×6×6 k-mesh): 1 s (bands at 46 k-points) and 1 s (bands at 6 k-points) on 4 vCPUs (Intel Xeon).", "s-dftd3, D3 dispersion energies at several volumes (2 atoms): 1 s on 4 vCPUs (AMD EPYC).", "Together these used 80 vCPU-seconds."]}}